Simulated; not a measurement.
{"formula": "AgCuHgSiSe4", "space_group": "I-4", "property": "point defect", "of": {"defect": "Al on Si's site"}, "method": {"name": "HSE06 supercell at one k-point, with the atoms held where r²SCAN left them after a search in PBEsol, and corrected for its size", "program": "VASP 6.6.1, with our DFT code for the band gap and the permittivities, our DFT code for the step to the valence-band top, and pydefect 0.10.1 for the correction", "known_error": "Only two deep acceptors' levels were checked, which were 0.06 and 0.13 eV deeper than measured. Any check of this hybrid's levels against measurement, here or in the notes, used r²SCAN's step from the supercell's highest filled level to the valence-band top. None was repeated with the hybrid's own step, which is used here. That step is calculated in our DFT code, and is taken to be the same in VASP."}, "notes": ["Only the nearest neighbours are listed, so longer bonds may be left out.", "The remaining notes are on the crystal's structure and ground state.", "r²SCAN puts Cu's and Ag's filled d levels too high, so such a compound's gap is typically 0.6 to 1.1 eV too narrow, and can close."], "caution": "Some of these results are doubtful; see the notes after them.", "structure": {"cell": {"a": 5.864, "c": 11.209}, "sites": [["Ag", "2a", 0, 0, 0], ["Cu", "2b", 0, 0, 0.5], ["Hg", "2c", 0, 0.5, 0.25], ["Si", "2d", 0, 0.5, 0.75], ["Se", "8g", 0.2034, 0.2641, 0.6251]], "relaxed_in": "r²SCAN", "starting_structure": "a calculated one from the Open Quantum Materials Database"}, "values": {"host_band_gap_eV": 0.85, "stable_charges": [0, -1], "transition_levels": [{"charges": "0/-1", "above_valence_band_eV": null, "below_conduction_band_eV": null}]}, "ground_state": {"method": "r²SCAN", "program": "our DFT code", "energy_above_hull_meV_per_atom": 8, "magnetic_order": "none"}, "notes_on_the_results": {"notes": ["Charges from +1 to −1 were calculated, in a supercell of 48 atoms whose images lie 10.8 Å apart. There, at one mean-value k-point, away from Γ, VASP relaxed six defect structures with PBEsol, and then, with r²SCAN, the best at each charge that the defect held. A relaxation stops, often at its first step in the second functional, once it is predicted to gain under 4 meV more in the first or 8 meV in the second, and that gain is counted. One that runs out of steps may have up to 50 meV left. The size correction (after Kumagai and Oba) uses a static permittivity of 11.9 to 18.4 by axis, from our DFT code's perturbation theory with r²SCAN. That functional gives this crystal a direct gap of only 0.17 eV, so the permittivity is a rough one, from a coarse k-mesh that avoids the points of high symmetry.", "VASP then ran HSE06 on two of the defect's structures and on the perfect cell, with the atoms held. Those are the states that were stable in r²SCAN or might become so, and the hybrid hasn't tested any other charge. The valence-band top is the perfect cell's highest level, moved by HSE06's own step from its k-point to the true top, and the gap of 0.8 eV is HSE06's by our DFT code. These values leave out spin–orbit coupling, which narrows the ground state's gap by 0.04 eV. The step from the perfect cell's highest filled level to the valence-band top is 0.13 eV, by two HSE06 runs in our DFT code on r²SCAN's structures: the perfect supercell at its one k-point, and the crystal's own cell on a k-mesh. Having only one k-point shifts that level, usually downwards through the exact exchange, and counting the step from it cancels that error.", "A carrier is widely spread in the hybrid. In so small a cell its exchange with itself and the size correction then make its level too deep, so that isn't settled. In our tests such acceptors came out 0.15 to 0.35 eV deeper than measured.", "As the Fermi level rises through the gap, the defect's charge goes from 0 to −1. (0/−1) isn't settled, and came out 0.17 eV above the valence-band top and 0.68 eV below the conduction-band bottom. No positive state was found to be stable in the gap.", "Counting from the valence-band top, the study from r²SCAN's energies, in the same gap, has (0/−1) shallow, about 0.036 eV from the valence-band top by a hydrogen-like model.", "At a charge of −1, it has 4 Se at 2.38 Å, where Si had 4 Se at 2.30 Å. At a charge of 0, with one unpaired electron and 43% of the atoms' spin on four Cu and three Se, it has 4 Se at 2.39 Å, where Si had 4 Se at 2.30 Å.", "At a charge of 0 a carrier has a wide orbital, which in so small a cell gains up to 0.11 eV too much by exchange with itself, so it may be bound that much less."]}, "run_times": {"this_property": ["Our DFT code, r²SCAN single point (8 atoms, 4×4×4 k-mesh): 10 s on 4 vCPUs (AMD EPYC).", "Our DFT code, HSE06 single point with band energies, 2 runs (8 atoms, 75 k-points): 58 s (bands at 2 k-points) and 87 s (bands at 3 k-points) on 16 vCPUs (AMD EPYC).", "Our DFT code, HSE06 single point (8 atoms, 75 k-points): 43 s on 16 vCPUs (AMD EPYC).", "Our DFT code, r²SCAN single point with band energies (8 atoms, 5×5×5 k-mesh, bands at 4 k-points): 13 s on 4 vCPUs (AMD EPYC).", "Our DFT code, r²SCAN DFPT permittivity and Born charges with their ground state (8 atoms, 4×4×4 k-mesh): 3.9 min on 16 vCPUs (AMD EPYC).", "Our DFT code, r²SCAN DFPT Γ-point phonons with their ground state (8 atoms, 4×4×4 k-mesh): 9.1 min on 16 vCPUs (AMD EPYC).", "pydefect, finite-size charge corrections, 6 runs: 2 to 3 s each on 4 vCPUs (AMD EPYC), summing to 16 s.", "Our DFT code, HSE06 single point of the perfect supercell for the step to the valence-band top (48 atoms, 1 k-point): 37 s on 16 vCPUs (Intel Xeon).", "Our DFT code, HSE06 single point with band edges for the step to the valence-band top (8 atoms, 125 k-points): 55 s on 16 vCPUs (Intel Xeon).", "Its runs, timed or not, include those on the perfect crystal, and the semilocal search for the defect's structures."]}}